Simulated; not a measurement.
{"formula": "CsAgPbF6", "space_group": "P312", "property": "Bader charges", "method": {"name": "r²SCAN, with Bader's analysis of the density", "program": "our DFT code", "known_error": "In our tests on over 100 crystals, our DFT code's and VASP's mean charges of an element differed by 0.01 e in the median, and by about 0.3 e at most, in perchlorates, where our DFT code's match a calculation with all the electrons."}, "notes": ["A Bader charge is not an oxidation state: in a salt it's usually smaller, and in an alloy it also counts how the atoms share the space.", "Our own script averages the atoms' charges, and gives any maximum of the density on a bond between two like atoms of a non-metal or metalloid to those atoms.", "The values leave out spin–orbit coupling.", "The remaining notes are on the crystal's structure and ground state.", "r²SCAN puts Cu's and Ag's filled d levels too high, so such a compound's gap is typically 1 to 2 eV too narrow, and can close."], "structure": {"cell": {"a": 6.154, "c": 6.184}, "sites": [["Cs", "1a", 0, 0, 0], ["Ag", "1d", "1/3", "2/3", 0.5], ["Pb", "1f", "2/3", "1/3", 0.5], ["F", "6l", 0.3984, 0.0453, 0.6909]], "relaxed_in": "r²SCAN", "starting_structure": "a calculated one from the Alexandria database"}, "values": {"mean_charges_e": {"Cs": 0.96, "Ag": 0.8, "Pb": 2.48, "F": -0.71}, "mean_basin_volumes_Å3": {"Cs": 38.3, "Ag": 21.6, "Pb": 13.2, "F": 17.5}}, "ground_state": {"method": "r²SCAN", "program": "our DFT code", "energy_above_hull_meV_per_atom": 42, "magnetic_order": "none"}, "notes_on_the_results": {"notes": ["The basins leave out 12% of the cell, where the density is under 0.001 electrons per bohr³.", "The remaining notes are on the crystal's structure and ground state.", "The crystal's relaxation began in space group C2 with 9 atoms in the primitive cell, and ended within 0.03 Å of the higher symmetry of space group P312."]}, "run_times": {"this_property": ["Our DFT code, r²SCAN single point with Bader charges (9 atoms, 180 k-points): 44 s on 4 vCPUs (Intel Xeon)."]}}